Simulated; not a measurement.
{"property": "how strain changes a hop's barrier", "host": "bcc Nb", "formula": "Nb", "defect": "Ge on a site of Nb paired with a vacancy of Nb", "symbol": "Ge_Nb–v_Nb", "method": "Plane-wave PAW DFT, in a supercell of 128 sites with 4×4×4 k-points, Methfessel–Paxton smearing of 0.2 eV and the defect's own symmetry, at 0 K and without vibrations, dispersion or spin–orbit coupling. The starts are the lowest form and the highest saddle of the lowest path for long-range travel that a search with elastic bands had found in r²SCAN, without strain and with an older build. That path keeps the vacancy within 4.7 Å of the guest. PBEsol relaxed the atoms to 0.005 eV/Å without strain, and to 0.01 at each strain of the series. The saddle, to twice those forces, came from a minimum-mode search on 2×2×2 k-points that tested its curvature and order once but not its ends, and was mostly followed by relaxations across that mode and our own Newton steps along it. r²SCAN and RPBE each moved the atoms again, without strain. Each method has its own lattice and elastic constants, and its cutoff's middle is 390 eV in PBEsol, 450 eV in r²SCAN and 390 eV in RPBE. Each relaxed cell was searched for lower electronic states of that symmetry. A strained one starts from the unstrained structure and magnetic order, so another form may come lower under strain. Dipoles come from the stress less the perfect supercell's, averaged over the defect's own symmetry.", "known_error": "This kind missed its check against measurements. The main methods missed five measured migration volumes, all small and four of them in metals, by 93% of their mean size on average, and one in its sign. PBEsol came within 15% on average of ten activation volumes of diffusion in Cu, Ag, Au and Al, but those are mostly the vacancy's formation. Five interstitials' anisotropies at rest in bcc metals came within 4% on average, though four were measured only as one range. No compound or saddle's anisotropy was checked. The k-mesh suits the barrier and the migration volume, in which its error mostly cancels, but is coarse for each state's own relaxation volume and dipole. ", "definitions": "Strain and stress are positive in tension. The conventional cell's a lies along x and its b in the plane of x and y, and tensors are listed as xx, yy, zz, yz, xz and xy. The elastic dipole is minus the formation energy's slope in the strain, with the atoms' chemical potentials fixed. The relaxation volume is that energy's slope in the pressure, where 1 Å³ is 6.24 meV/GPa. It's the crystal's change of volume at a fixed number of sites. An atom's listed neighbours are only its nearest, and may leave out bonds that are over about a tenth longer. So these volumes and the series leave out the new site that a vacancy's atom may take elsewhere, which its formation volume and enthalpy would include. The barrier is the saddle's energy over the lowest form's, which needn't lie beside it, and leaves out the defect's formation. The migration dipole is the saddle's less the mean over the lowest form's orientations, and a positive migration volume means that pressure raises the barrier. Under biaxial strain the crystal is a film on the named plane with a free face, and under uniaxial stress a bar along the named direction with free sides, both by linear elasticity. Slopes are for the printed orientation under each equivalent plane or direction. The series takes at each sign the one that lowers the energy most, as if the defect could turn, and does so for the form and the saddle separately, so it gives the easiest copy of this hop, which needn't be enough for long-range travel. The barrier's slopes hold only while a strain splits the lowest form's orientations by less than kT.", "notes": ["PBEsol's C44 for niobium is about half the measured one.", "The test that the saddle is of first order didn't settle."], "host_crystal": {"space_group": "Im-3m", "a_b_c_Å": {"PBEsol": [3.271, 3.271, 3.271], "r²SCAN": [3.303, 3.303, 3.303], "RPBE": [3.329, 3.329, 3.329]}, "volume_per_atom_Å3": {"PBEsol": 17.51, "r²SCAN": 18.02, "RPBE": 18.45}, "bulk_modulus_GPa": {"PBEsol": 182, "r²SCAN": 175, "RPBE": 163}, "elastic_constants_in_PBEsol_GPa": {"C11": 265, "C12": 141, "C44": 15}}, "lowest_form": {"structure_in_PBEsol": {"point_group_within_0.04_Å": "4mm", "in_words": "One Ge has 8 Nb at 2.79 to 2.83 Å and 1 Nb at 3.08 Å, and lies on a site of Nb, which in the perfect crystal has 8 neighbours at a mean 2.83 Å. A site of Nb, which in the perfect crystal has 8 neighbours at a mean 2.83 Å, is empty, with 8 Nb at 2.65 to 2.73 Å from its middle.", "nearest_atoms_Å": ["Ge -1.69 0.00 0.00", "Nb 0.15 1.52 -1.52", "Nb 0.15 1.52 1.52", "Nb 0.15 -1.52 -1.52", "Nb 0.15 -1.52 1.52", "Nb 3.29 1.57 -1.57", "Nb 3.29 1.57 1.57", "Nb 3.29 -1.57 -1.57", "Nb 3.29 -1.57 1.57", "Nb -3.19 -1.66 -1.66", "Nb -3.19 -1.66 1.66", "Nb -3.19 1.66 -1.66", "Nb -3.19 1.66 1.66", "Nb -4.77 0.00 0.00"]}, "Bader_charges_and_volumes_in_PBEsol": "Ge -1.01 e and 19.1 Å³", "elastic_dipole_eV": {"PBEsol": [-11.2, -14.3, -14.3, 0.0, 0.0, 0.0], "r²SCAN": [-11.0, -13.8, -13.8, 0.0, 0.0, 0.0], "RPBE": [-10.2, -12.7, -12.7, 0.0, 0.0, 0.0]}, "relaxation_volume_Å3": {"PBEsol": -11.6, "r²SCAN": -11.8, "RPBE": -11.7}}, "saddle": {"structure_in_PBEsol": {"point_group_within_0.04_Å": "-3m", "in_words": "One Ge lies between the sites, with 6 Nb at 2.74 Å. A site of Nb, which in the perfect crystal has 8 neighbours at a mean 2.83 Å, is empty, with 7 Nb at 2.63 to 2.85 Å from its middle. A second has the same distances.", "nearest_atoms_Å": ["Ge 0.00 0.00 0.00", "Nb -2.34 -2.34 2.34", "Nb 2.34 2.34 -2.34", "Nb -2.37 -2.37 -0.81", "Nb 2.37 -0.81 -2.37", "Nb 2.37 2.37 0.81", "Nb 0.81 -2.37 2.37", "Nb -0.81 2.37 -2.37", "Nb -2.37 0.81 2.37", "Nb 2.49 -0.81 0.81", "Nb -2.49 0.81 -0.81", "Nb -0.81 2.49 0.81", "Nb 0.81 0.81 2.49", "Nb 0.81 -2.49 -0.81", "Nb -0.81 -0.81 -2.49"]}, "Bader_charges_and_volumes_in_PBEsol": "Ge -0.73 e and 20.8 Å³", "elastic_dipole_eV": {"PBEsol": [-11.0, -11.0, -11.0, 0.8, 0.8, -0.8], "r²SCAN": [-10.7, -10.7, -10.7, 0.9, 0.9, -0.9], "RPBE": [-9.5, -9.5, -9.5, 0.7, 0.7, -0.7]}, "relaxation_volume_Å3": {"PBEsol": -9.7, "r²SCAN": -9.8, "RPBE": -9.4}}, "hop": {"largest_moves_between_its_ends": "Ge by (1.6, 1.6, -1.6) Å", "barrier_eV": {"PBEsol": 0.6, "r²SCAN": 0.76, "RPBE": 0.56}, "migration_dipole_eV": {"PBEsol": [2.2, 2.2, 2.2, 0.8, 0.8, -0.8], "r²SCAN": [2.2, 2.2, 2.2, 0.9, 0.9, -0.9], "RPBE": [2.4, 2.4, 2.4, 0.7, 0.7, -0.7]}, "migration_volume_Å3": {"PBEsol": 2.0, "r²SCAN": 2.0, "RPBE": 2.4}, "slopes_of_the_barrier": {"meV_per_%_of_biaxial_strain": {"(1 1 0), (1 0 -1), (0 1 -1)": {"PBEsol": -30, "r²SCAN": -33, "RPBE": -29}, "(1 -1 0), (1 0 1), (0 1 1)": {"PBEsol": 9, "r²SCAN": 12, "RPBE": 4}}, "meV_per_%_of_strain_under_uniaxial_stress": {"[1 0 0], [0 1 0], [0 0 1]": {"PBEsol": -7, "r²SCAN": -7, "RPBE": -7}}}, "classical_rates_with_an_assumed_prefactor_of_1e13_per_s": {"at_400_°C": {"log10_of_hops_per_s": {"PBEsol": 8.5, "r²SCAN": 7.3, "RPBE": 8.8}, "factor_at_1_GPa_of_pressure": {"PBEsol": 0.81, "r²SCAN": 0.8, "RPBE": 0.78}, "range_of_the_methods_in_decades": 1.5}}}, "agreement_of_the_methods": "Each of the defect's volumes and slopes has 3 methods. Of the 5 that aren't close to zero, they agree on every sign, and their range is a median 10% of the largest size.", "series_in_PBEsol": {"hydrostatic_pressure": {"volume_change_%": [-1.5, 0.0, 1.5], "pressure_GPa": [2.82, 0.0, -2.65], "lowest_form": {"mean_distance_from_Ge_to_its_9_nearest_Nb_Å": [2.824, 2.84, 2.856], "mean_distance_from_an_empty_site_of_Nb_to_its_neighbours_Å": [2.674, 2.692, 2.71]}, "saddle": {"mean_distance_from_Ge_to_its_6_nearest_Nb_Å": [2.726, 2.742, 2.756], "mean_distance_from_an_empty_site_of_Nb_to_its_neighbours_less_any_that_has_left_its_site_Å": [2.748, 2.767, 2.785]}, "barrier_eV": [0.637, 0.603, 0.569]}, "biaxial_strain_on_(1 1 0)_unless_another_is_named": {"strain_%": [-2.0, -1.0, 0.0, 1.0, 2.0], "stress_GPa": [-2.98, -1.47, 0.0, 1.09, 1.8], "volume_change_per_unit_strain": 0.49, "lowest_form": {"plane": ["(1 1 0)", "(1 1 0)", null, "(0 1 -1)", "(0 1 -1)"], "mean_distance_from_Ge_to_its_9_nearest_Nb_Å": [2.834, 2.837, 2.84, 2.849, 2.859], "mean_distance_from_an_empty_site_of_Nb_to_its_neighbours_Å": [2.677, 2.684, 2.692, 2.698, 2.705]}, "saddle": {"plane": ["(1 -1 0)", "(1 -1 0)", null, "(1 1 0)", "(1 1 0)"], "mean_distance_from_Ge_to_its_6_nearest_Nb_Å": [2.743, 2.742, 2.742, 2.75, 2.754], "mean_distance_from_an_empty_site_of_Nb_to_its_neighbours_less_any_that_has_left_its_site_Å": [2.758, 2.762, 2.767, 2.774, 2.781]}, "barrier_eV": [0.611, 0.605, 0.603, 0.597, 0.591]}, "uniaxial_stress_along_[1 0 0]_unless_another_is_named": {"strain_%": [-1.0, 0.0, 1.0], "stress_GPa": [-1.64, 0.0, 1.69], "volume_change_per_unit_strain": 0.3, "lowest_form": {"direction": ["[0 1 0]", null, "[1 0 0]"], "mean_distance_from_Ge_to_its_9_nearest_Nb_Å": [2.838, 2.84, 2.847], "mean_distance_from_an_empty_site_of_Nb_to_its_neighbours_Å": [2.688, 2.692, 2.695]}, "saddle": {"mean_distance_from_Ge_to_its_6_nearest_Nb_Å": [2.739, 2.742, 2.745], "mean_distance_from_an_empty_site_of_Nb_to_its_neighbours_less_any_that_has_left_its_site_Å": [2.763, 2.767, 2.77]}, "barrier_eV": [0.622, 0.603, 0.619]}}, "run_times": ["PBEsol relaxation and search for lower states of the perfect supercell, in the DFT code (128 atoms): 72 s on 32 vCPUs (AMD EPYC).", "PBEsol relaxation and search for lower states, in the DFT code (127 atoms): 856 s on 32 vCPUs (Intel Xeon).", "PBEsol relaxations and searches for lower states under strain of the perfect supercell, in the DFT code, 6 runs (128 atoms): 153 to 750 s each on 32 vCPUs (AMD EPYC, AMD EPYC 9755, Intel Xeon).", "PBEsol relaxations and searches for lower states under strain, in the DFT code, 3 runs (127 atoms): 693 to 2,466 s each on 32 vCPUs (AMD EPYC, Intel Xeon).", "PBEsol saddle search, in the DFT code (127 atoms): 1,681 s on 32 vCPUs (AMD EPYC).", "PBEsol saddle search and search for lower states, in the DFT code (127 atoms): 274 s on 32 vCPUs (AMD EPYC).", "PBEsol saddle searches and searches for lower states under strain, in the DFT code, 3 runs (127 atoms): 693 to 1,228 s each on 32 vCPUs (AMD EPYC, Intel Xeon).", "r²SCAN relaxation and search for lower states of the perfect supercell, in the DFT code (128 atoms): 108 s on 32 vCPUs (Intel Xeon).", "r²SCAN relaxation and search for lower states, in the DFT code (127 atoms): 856 s on 32 vCPUs (Intel Xeon).", "r²SCAN saddle search and search for lower states, in the DFT code (127 atoms): 401 s on 32 vCPUs (AMD EPYC).", "RPBE relaxation and search for lower states of the perfect supercell, in the DFT code (128 atoms): 79 s on 32 vCPUs (AMD EPYC).", "RPBE relaxation and search for lower states, in the DFT code (127 atoms): 364 s on 32 vCPUs (AMD EPYC).", "RPBE saddle search and search for lower states, in the DFT code (127 atoms): 310 s on 32 vCPUs (Intel Xeon)."]}